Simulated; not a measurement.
{"film": "amorphous In–Ga–Zn oxide (In:Ga:Zn = 2:1:1)", "defect": "an oxygen vacancy", "method": "Plane-wave PAW DFT in VASP 6.6.1, with the potentials In_d, Ga_d_GW, Zn, O and H, at 450 eV, in a periodic amorphous cell of about 72 metal atoms, made self-consistent at the one k-point (¼, ¼, ¼). Each run begins with a rough one in PBEsol, which in a charged cell gives a BRMIX warning, as it starts from neutral atoms. Every run is a single point at a structure that r²SCAN relaxed in our DFT code, in a cell that a learned potential had quenched. A defect's structure is a minimum from a search about one site. It needn't be the lowest there, nor its charge the stable one. The cell has one defect for about 100 O, and a uniform background cancels any charge. Its O are matched to the perfect film's by the least movement, which also names any vacant site, and a distance from the defect is from the nearest of that site and its H. r²SCAN and LAK are meta-GGAs, and HSE06 is a screened hybrid. A quadrupole coupling, as NMR sees it, is C_Q = eQV_zz/h, where V_zz is the largest principal value in size of the electric field gradient at the nucleus, with the atoms at rest and no spin. η is that tensor's asymmetry, from 0 to 1, and near 1 the sign of C_Q means little. Q is 2.85783 for ²H, −25.58 for ¹⁷O, 772 for ¹¹⁵In, 107 for ⁷¹Ga and 122 for ⁶⁷Zn, in mb (Pyykkö, Mol. Phys. 116, 1328, 2018), the last good to 8%. The cores are frozen, so their polarisation is left out. The atoms described are any H, any hydroxyl's O, the nearest metal to any H on metal and, where electrons are trapped, the nearby metal or pair of metals whose spheres gain most s electrons in r²SCAN. Beside an H, those must also match the metals that hold the electrons in our DFT code. If that leaves no O or no metal, the most changed one is added, which is that within 4 Å whose 1s level the defect moves most, up or down. In, Ga and Zn count as bonded to O within 2.65, 2.35 and 2.5 Å, and to H within 2.45, 2.2 and 2.25, and H to O within 1.3.", "film's_making": "The film is modelled by 8 cubic, periodic and stoichiometric cells of 171 atoms, with no surface and no hydrogen of their own. A learned potential cooled each from a melt, at 10 K/ps from 1,900 to 700 K, at no pressure. r²SCAN relaxed the cells to zero pressure, though a cube keeps a shear stress of about 1 GPa, and aged them: it put a vacancy (neutral, and +2) or a proton at each O, or a hydride beside each metal atom, relaxed, undid that and relaxed again, and kept any form that was over 0.04 eV lower with no O–O or metal–metal bond. A wider search can still find lower ones. A sputtered or ALD film isn't made so, and its structure may differ.", "known_errors": "Against PySCF's r²SCAN with all electrons in 11 small molecules, the gradients at In, Ga and Zn were on average 10 to 12% too small with the usual potentials, and 2 to 4% with semicore ones, which free the next s and p shells. With either they were about 4% too small at O, and 3% too large at H. In four cells of amorphous InGaZnO₄, semicore potentials raised In's by 10%, Ga's by 9% and Zn's by 4%. No value here is corrected for that. In five defects' cells with the usual potentials, a cutoff of 600 eV or four k-points moved an element's in r²SCAN by under 1% on average. No larger cell was tried, and no second code has repeated a film.", "lab_check": "Against seven measured couplings of Zn, Ga and O in crystalline oxides and hydroxides, r²SCAN's median miss was 20%, which misses our bar of 15%, LAK's 20% and HSE06's 18%. r²SCAN's were 20 to 26% too small at three Ga, 43% at the one Zn, and up to 17% too large at three O. With semicore potentials, which we tried afterwards, its median miss was 18%. We found none at In or H, or in a film.", "series": "Quadrupole couplings: oxygen vacancies in amorphous In–Ga–Zn oxide (In:Ga:Zn = 2:1:1)", "cell": {"name": "cell 7, site 90", "atoms_with_no_defect": "In36 Ga18 Zn18 O99", "side_Å": 13.11, "film's_density_g/cm³": 6.1}, "charge": "+2", "metals_about_the_vacant_site_in_the_perfect_film": "InGa2", "atoms_within_4_Å_of_the_defect_or_described_below,_by_their_numbers_in_this_cell,_xyz_in_Å": "the vacant site: 0.00 0.00 0.00; In 9: 1.22 1.40 -0.70; O 152: -0.94 1.97 -0.74; O 98: 1.10 -0.66 -2.22; Ga 39: -1.74 -0.04 1.89; Ga 40: 0.88 -2.23 -1.25; O 162: -0.41 -1.02 2.51; O 156: 1.39 -2.31 0.51; O 138: -2.74 -0.56 0.38; O 108: 2.75 0.95 0.73; Zn 62: -2.74 1.18 -0.76; O 73: -1.75 1.82 2.01; O 96: -0.87 -2.70 -1.57; Zn 60: -2.53 -1.61 -1.49; O 74: -2.48 0.08 -2.29; O 163: 1.04 3.30 0.63; Zn 56: 0.27 -2.84 2.19; O 72: 2.95 1.45 -1.95; In 16: -1.03 3.58 0.94; O 102: 1.04 3.13 -2.15; Ga 51: -0.79 3.28 -2.12", "nuclei": [{"nucleus": "¹⁷O of atom 152", "is": "the most changed O within 4 Å", "neighbours_(and_how_many_O_each_metal_has)": "Ga at 1.91 Å (4 O), Zn at 1.96 Å (4 O), In at 2.24 Å (6 O), In at 2.33 Å (6 O)", "from_the_defect_Å": 2.3, "in_the_perfect_film": "Ga at 1.83 Å (4 O), Zn at 1.90 Å (4 O), In at 2.11 Å (6 O)", "moved_from_there_Å": 0.58, "in_the_perfect_film_in_r²SCAN": {"C_Q_MHz": 2.92, "η": 0.65}, "C_Q_MHz": {"r²SCAN": 3.59, "LAK": 3.5, "HSE06": 3.64}, "η": {"r²SCAN": 0.95, "LAK": 0.98, "HSE06": 0.94}}, {"nucleus": "¹¹⁵In of atom 9", "is": "the most changed metal within 4 Å", "neighbours": "O at 2.14, 2.14, 2.24, 2.27, 2.32 and 2.56 Å; nearest metal Ga at 3.10 Å", "from_the_defect_Å": 1.98, "in_the_perfect_film": "O at 2.05, 2.15, 2.16, 2.19 and 2.22 Å; nearest metal In at 3.11 Å", "moved_from_there_Å": 0.2, "in_the_perfect_film_in_r²SCAN": {"C_Q_MHz": -169, "η": 0.52}, "C_Q_MHz": {"r²SCAN": 242, "LAK": 238, "HSE06": 257}, "η": {"r²SCAN": 0.69, "LAK": 0.69, "HSE06": 0.69}}], "other_atoms_within_4_Å": {"columns": "the atom (and its neighbours), its distance from the defect in Å, C_Q in MHz in the perfect film in r²SCAN, the same here in r²SCAN, LAK and HSE06, and η here in r²SCAN", "rows": ["O 98 (In3Ga, was In2Ga) 2.56 -4.65 2.82 2.73 2.88 0.60", "Ga 39 (4 O) 2.57 -16.0 -26.5 -26.5 -27.7 0.90", "Ga 40 (4 O) 2.70 18.5 15.8 15.8 16.3 0.69", "O 162 (InGaZn) 2.74 5.28 4.62 4.18 4.86 0.81", "O 156 (InGaZn) 2.74 6.09 5.49 5.05 5.76 0.31", "O 138 (Ga2Zn2) 2.82 -3.18 3.15 3.01 3.28 0.93", "O 108 (In3) 3.00 -4.88 5.77 5.43 6.04 0.82", "Zn 62 (4 O) 3.08 30.3 22.5 22.9 23.1 0.82", "O 73 (In2Ga) 3.22 6.00 6.07 5.69 6.34 0.12", "O 96 (InGaZn2) 3.24 2.05 2.62 2.49 2.75 0.38", "Zn 60 (4 O) 3.34 -32.2 -33.4 -33.4 -35.3 0.82", "O 74 (GaZn2) 3.38 4.74 4.77 4.44 4.93 0.44", "O 163 (In3Zn) 3.52 1.55 1.65 1.56 1.67 0.33", "Zn 56 (4 O) 3.60 -19.0 21.4 21.9 21.7 0.94", "O 72 (In3Zn) 3.82 2.61 2.50 2.33 2.67 0.94", "In 16 (6 O) 3.84 256 238 237 249 0.91", "O 102 (In2GaZn) 3.94 1.19 2.06 1.99 2.07 0.82", "Ga 51 (4 O) 3.98 -22.7 -24.7 -24.8 -26.1 0.35"]}, "run_times": ["r²SCAN ground state, with core levels and field gradients, in VASP, 2 runs (170 to 171 atoms): 644 to 728 s each on 16 vCPUs (AMD EPYC, Intel Xeon).", "LAK ground state, with core levels and field gradients, in VASP (170 atoms): 713 s on 16 vCPUs (Intel Xeon).", "HSE06 ground state, with core levels and field gradients, in VASP (170 atoms): 2,904 s on 16 vCPUs (Intel Xeon)."]}